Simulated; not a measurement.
{"formula": "P", "space_group": "Cmce", "property": "core-level shift in X-ray photoemission", "of": {"line": "P 2p", "reference": "CoP, in space group 62"}, "method": {"name": "r²SCAN without spin–orbit coupling, with a core electron lifted to the Fermi level on one atom in a supercell of 24 atoms, and the valence electrons relaxed (ΔSCF). Our own script subtracts the reference crystal's result", "program": "VASP 6.6.1", "known_error": "In our tests on 43 lines of metals it missed the measured shifts by 0.3 eV on average, and Pd's and Pt's in intermetallics were about 0.6 too high."}, "notes": ["A positive shift is a higher binding energy than the reference's. The initial-state part is from the level's depth in the ground state, and the screening part is positive where the hole is screened less well than in the reference. Satellites, vibrations and surfaces are left out.", "The level's depth is from the crystal's own cell, and the screening part from two runs of the supercell with the same settings, with the hole and without. There the hole's atom is a species of its own, and the others may have softer PAW files.", "The reference was calculated at its measured structure."], "caution": "Some of these results are doubtful; see the notes after them.", "values": {"binding_energy_from_the_fermi_level_eV": 129.98, "binding_energy_shift_eV": 0.48, "initial_state_part_eV": -0.11, "screening_part_eV": 0.58, "counted_from": "the Fermi level", "reference_counted_from": "the Fermi level"}, "structure": {"cell": {"a": 3.302, "b": 10.695, "c": 4.467}, "sites": [["P", "8f", 0, 0.0991, 0.0851]], "relaxed_in": "r²SCAN+rVV10", "starting_structure": "a measured one from the Crystallography Open Database"}, "ground_state": {"method": "r²SCAN+rVV10", "program": "our DFT code", "energy_above_hull_meV_per_atom": 0, "magnetic_order": "none"}, "notes_on_the_results": {"notes": ["The supercell has few carriers with which to screen the hole, and its Fermi level rises by 0.3 eV, so the energy may be too high by up to that much.", "The remaining notes are on the crystal's structure and ground state.", "The ground state's bands, in r²SCAN+rVV10, touch or overlap only slightly, and that functional can close a real gap."]}, "run_times": {"this_property": ["VASP, r²SCAN ground state with its core levels, 2 runs: 69 s (4 atoms, 2,646 k-points) and 2.0 min (8 atoms, 924 k-points) on 16 vCPUs (AMD EPYC).", "VASP, r²SCAN ΔSCF core-level binding energy from a ground state and a core-hole run, 2 runs: 3.7 min (24 atoms, 4×4×4 k-mesh) and 20 min (64 atoms, 3×3×3 k-mesh) on 16 vCPUs.", "Together these used 7.2 vCPU-hours.", "Its runs, timed or not, include those on its reference."]}}